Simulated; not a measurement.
{"formula": "Ag6Se2S", "space_group": "C2/c", "property": "effective masses", "method": {"name": "r²SCAN without spin–orbit coupling or phonons, as the bare bands' conductivity masses, averaged over each edge's carriers at 300 K", "program": "The DFT code and BoltzTraP2 26.3.1", "known_error": "In our tests against HSE06 with spin–orbit coupling, r²SCAN's mean masses were 8% off for the electrons of 12 semiconductors and 13% off for the holes of nine, which were mostly too light."}, "notes": ["A carrier's mass is the harmonic mean over directions.", "The distance to the next band is the least at one k-point, among the states within 0.1 eV of the edge.", "The remaining notes are on the crystal's structure and ground state.", "r²SCAN puts Cu's and Ag's filled d levels too high, so such a compound's gap is typically 0.6 to 1.1 eV too narrow, and can close."], "values": {"electron_mass_mₑ": 0.33, "electron_masses_by_direction_mₑ": {"at 12° from a": 0.18, "at 12° from the normal to the ab plane": 0.4, "along b": 0.81}, "electron_density_of_states_mass_mₑ": 0.38, "effective_density_of_conduction_states_at_300_K_per_cm3": 5.8e+18, "conduction_bottom_at": "Γ", "distance_to_the_next_conduction_band_eV": 0.45, "hole_mass_mₑ": 0.42, "hole_masses_by_direction_mₑ": {"at 2° from a": 0.21, "along b": 0.68, "at 2° from the normal to the ab plane": 0.98}, "hole_density_of_states_mass_mₑ": 0.49, "effective_density_of_valence_states_at_300_K_per_cm3": 8.7e+18, "valence_top_at": "Γ", "distance_to_the_next_valence_band_eV": 0.44}, "structure": {"cell": {"a": 10.686, "b": 13.658, "c": 6.041, "beta": 101.99}, "sites": [["Ag", "8f", 0.1245, 0.0069, 0.4009], ["Ag", "8f", 0.1502, 0.3715, 0.5682], ["Ag", "8f", 0.1591, 0.3675, 0.0597], ["Se", "8f", 0.148, 0.1527, 0.1316], ["S", "4e", 0, 0.4352, 0.25]], "relaxed_in": "r²SCAN", "starting_structure": "a calculated one from the Alexandria database"}, "ground_state": {"method": "r²SCAN", "program": "dft", "energy_above_hull_meV_per_atom": 50, "magnetic_order": "none"}, "run_times": {"this_property": ["r²SCAN single point with band energies, 6 runs (18 atoms, 75 k-points): from 19 s (bands at 48 k-points) to 56 s (bands at 320 k-points) on 16 vCPUs (AMD EPYC), summing to 3.9 min.", "BoltzTraP2, band interpolation and Boltzmann transport (18 atoms, 3 bands, 606 irreducible k-points): 22 s on 4 vCPUs (AMD EPYC).", "Together these used 63 vCPU-minutes."]}}